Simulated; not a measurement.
{"formula": "Ba3Hf2O7", "space_group": "I4/mmm", "property": "band gap", "method": {"name": "HSE06, without phonons or spin–orbit coupling, but for the values that name the coupling", "program": "dft"}, "notes": ["The change that spin–orbit coupling makes to the gap is from HSE06 made self-consistent with it.", "Coordinates of k are in the reciprocal axes of the conventional cell."], "values": {"band_gap_eV": 5.19, "gap_type": "indirect", "valence_top_at": "zone-boundary point k = (0.5, 0.5, 0)", "conduction_bottom_at": "Γ", "least_direct_gap_eV": 5.29, "least_direct_gap_at": "Γ", "band_gap_with_spin_orbit_eV": 5.17, "least_direct_gap_with_spin_orbit_eV": 5.2}, "structure": {"cell": {"a": 4.174, "c": 21.812}, "sites": [["Ba", "2a", 0, 0, 0], ["Ba", "4e", 0, 0, 0.1861], ["Hf", "4e", 0, 0, 0.4032], ["O", "2b", 0, 0, 0.5], ["O", "4e", 0, 0, 0.3078], ["O", "8g", 0, 0.5, 0.0958]], "relaxed_in": "r²SCAN", "starting_structure": "a calculated one from the Materials Project"}, "ground_state": {"method": "r²SCAN", "program": "dft", "energy_above_hull_meV_per_atom": 0, "band_gap_eV": 4.19, "band_gap_with_spin_orbit_eV": 4.15, "magnetic_order": "none"}, "notes_on_the_results": {"on_the_method": {"known_error": "In our tests on crystals other than halides to which it gave 4 to 6 eV, HSE06 missed 14 measured band gaps by 0.4 eV on average, nearly always too narrow, and 28 edges of absorption by as much, either way."}}, "run_times": {"this_property": ["HSE06 single point with band energies, 2 runs (12 atoms, 25 k-points): 28 s (bands at 5 k-points) and 31 s (bands at 2 k-points) on 16 vCPUs (AMD EPYC).", "HSE06+SOC single point with band energies (12 atoms, 25 k-points, bands at 2 k-points): 83 s on 16 vCPUs (AMD EPYC).", "Together these used 38 vCPU-minutes."]}}